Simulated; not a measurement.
{"material": "amorphous Al₀.₆Sc₀.₄O₁.₂₉N₀.₁₄ on monolayer WS₂", "family": "amorphous insulators on monolayer channels", "design": {"channel": "WS2", "host": "Al", "guest": "Sc", "share": 0.4, "nitrogen": 0.1}, "what": "one periodic stack of amorphous Al₀.₆Sc₀.₄O₁.₂₉N₀.₁₄ and monolayer WS₂, with two interfaces", "formula": "Al33Sc22W12H8N9O73S24", "method": "A stack is periodic, with one perfect trigonal prismatic sheet of 12 formula units between the two faces of a film of the insulator. The film was melted and quenched alone by the learned potential PET-MAD, with every mass set to 25 u, and four hydrogens on each face, which extra anions balance (two H₂O in an oxide). Restraints kept it within 21 Å, the anions apart, and each hydrogen on an anion near its face. That potential, with D3's dispersion, laid the sheet on the film and set the stack's height. Then r²SCAN+rVV10 relaxed its atoms for up to about eight steps at Γ, and r²SCAN at one other k-point lined up the sheet and the film's middle by the potentials at their atoms. The insulator's edges are medians over 6 cells of the glass alone, which PET-MAD quenched and r²SCAN relaxed. They are from PBE0 with 1/ε∞ of exact exchange, in one snapshot of PET-MAD's zero-point and 300 K vibrations. The sheet is cut from the 2H crystal, as r²SCAN+rVV10 relaxes that. Its edges are the free sheet's in HSE06, each moved as spin–orbit coupling moves r²SCAN's. The code is our DFT code, but for the crystal, the spin–orbit shifts and the glass's ε∞, which are VASP's.", "check_against_measurements": {"summary": "This method failed its check, against 20 barriers for holes by photoemission on MoS₂ and WS₂ of one or more layers. A change of insulator was 1.31 eV off (root mean square), where 0.5 was allowed and predicting no change gives 1.28. The values were 1.0 eV off, and the worst, one each of TiO₂ and ZnO, 2.5 eV. Three changes of channel on silica were 0.95 eV off, against 0.57. Six conduction edges by internal photoemission were from 0.4 eV too low to 1.4 eV too high. These figures are from before hydrogen was tethered to the anions in the melt. The channel's gap, which the barrier for electrons subtracts, is unchecked, as are the density, the permittivity and the bonds.", "properties": {}}, "caveats": ["The barriers rest on the dipoles of the film's faces, which the potential and the assumed amount of hydrogen set, and the standard errors leave that out. The potential feels no long-range field, and nothing keeps a film unpolarised. So a stack's barriers are for the film's middle, between faces whose own can differ by 2 eV. An insulator that is grown on a sheet may meet it quite differently, and its screening of the sheet's gap isn't included.", "A stack has a gap if r²SCAN gives it over 0.3 eV at its one k-point. The others are averaged in, and the mean is unsound if they are the majority.", "By our own rule, a cell is partly crystallised if its cations' strongest Bragg peak is over half a perfect crystal's. Glassy ones have 0.15 to 0.4 of it, and some lie between.", "The hybrid's gaps of these glasses can miss those of real films by about 2 eV either way. Silica's is 9.9 eV against a measured 8.9 (Afanas'ev and Stesmans, 2000).", "The quick quench leaves defects in some films, such as molecules of water, or silicon with under four anions."], "against_photoemission": "This very pair wasn't compared. In the check's Al₂O₃ on monolayer WS₂, the barrier for holes is 0.32 eV above one group's measured value. Nitrogen moves the valence edge, and this design may miss by another amount.", "this_stack": {"electron_barrier_ev": 1.964, "hole_barrier_ev": 1.876, "r2scan_gap_at_one_k_point_ev": 1.754}, "mean_of_all_stacks": {"electron_barrier_ev": 2.027, "hole_barrier_ev": 1.811, "percent_with_a_gap": 100.0}, "partly_crystallised": false, "strongest_bragg_peak_of_the_cations": 0.194, "closest_pair_across_without_hydrogen": {"atoms": "S–O", "angstrom": 2.86}, "hydrogens_on_no_anion": 0, "oxygens_with_two_or_more_hydrogens": 0, "quench_ps": 14.7, "structure_from_learned_potential": {"lattice_angstrom": [[10.97, 0.0, 0.0], [-5.485, 9.5, 0.0], [0.0, 0.0, 24.166]], "sites_fractional": [["W", 0.1216, 0.6406, 0.0669], ["S", 0.7893, 0.3078, 0.0029], ["S", 0.7897, 0.3075, 0.1314], ["W", 0.2882, 0.9735, 0.0664], ["S", 0.956, 0.6411, 0.0024], ["S", 0.9558, 0.6413, 0.1317], ["W", 0.121, 0.1394, 0.0658], ["S", 0.7891, 0.8065, 0.0011], ["S", 0.7881, 0.8084, 0.1309], ["W", 0.2889, 0.4754, 0.0658], ["S", 0.9553, 0.1411, 0.0011], ["S", 0.9539, 0.1388, 0.1294], ["W", 0.4552, 0.807, 0.0663], ["S", 0.1213, 0.4743, 0.0015], ["S", 0.1226, 0.4744, 0.1307], ["W", 0.4562, 0.3073, 0.0663], ["S", 0.1221, 0.9732, 0.0016], ["S", 0.1222, 0.9752, 0.131], ["W", 0.622, 0.6416, 0.0662], ["S", 0.2894, 0.3074, 0.0015], ["S", 0.2874, 0.3077, 0.1295], ["W", 0.7877, 0.973, 0.0654], ["S", 0.4557, 0.6415, 0.0012], ["S", 0.4545, 0.6405, 0.1308], ["W", 0.6224, 0.1407, 0.0668], ["S", 0.287, 0.8056, 0.0023], ["S", 0.2893, 0.8078, 0.1312], ["W", 0.7903, 0.4747, 0.0669], ["S", 0.4559, 0.1402, 0.0019], ["S", 0.4554, 0.1408, 0.131], ["W", 0.9553, 0.8073, 0.0667], ["S", 0.6229, 0.474, 0.0022], ["S", 0.6237, 0.4756, 0.1303], ["W", 0.9558, 0.3075, 0.0665], ["S", 0.6209, 0.9743, 0.0015], ["S", 0.6223, 0.9737, 0.131], ["Al", 0.9135, 0.9091, 0.4544], ["Sc", 0.148, 0.0331, 0.5534], ["Al", 0.4079, 0.3, 0.5604], ["O", 0.2811, 0.2863, 0.4082], ["Al", 0.927, 0.3922, 0.4826], ["Sc", 0.4303, 0.9176, 0.3832], ["Sc", 0.4661, 0.599, 0.7779], ["Sc", 0.2626, 0.3247, 0.2466], ["N", 0.1333, 0.9773, 0.6344], ["O", 0.9726, 0.0127, 0.517], ["O", 0.3995, 0.9066, 0.8923], ["N", 0.8178, 0.2691, 0.2812], ["Al", 0.6592, 0.7876, 0.3963], ["Al", 0.2574, 0.7571, 0.8672], ["Sc", 0.6323, 0.2138, 0.6214], ["O", 0.5298, 0.6028, 0.3723], ["O", 0.1671, 0.6621, 0.7035], ["O", 0.684, 0.1994, 0.8841], ["O", 0.9815, 0.5707, 0.4861], ["Sc", 0.4166, 0.1625, 0.3104], ["O", 0.7141, 0.3432, 0.5545], ["Al", 0.7561, 0.8229, 0.2752], ["O", 0.4523, 0.7602, 0.7449], ["O", 0.8606, 0.6513, 0.8], ["N", 0.5646, 0.0518, 0.7951], ["O", 0.0805, 0.2889, 0.2259], ["O", 0.6254, 0.0843, 0.6885], ["O", 0.6639, 0.3664, 0.7851], ["O", 0.2641, 0.6032, 0.8538], ["N", 0.0974, 0.753, 0.8514], ["O", 0.0137, 0.8091, 0.4547], ["Al", 0.1218, 0.535, 0.574], ["Al", 0.376, 0.2057, 0.4362], ["O", 0.0749, 0.7908, 0.3392], ["N", 0.3305, 0.0582, 0.3884], ["Al", 0.3905, 0.0, 0.5265], ["O", 0.0074, 0.1597, 0.6332], ["O", 0.5028, 0.7884, 0.4462], ["O", 0.76, 0.1385, 0.4937], ["Sc", 0.6149, 0.6529, 0.5354], ["Sc", 0.8558, 0.1604, 0.6866], ["O", 0.4305, 0.1807, 0.8548], ["O", 0.2869, 0.3311, 0.6848], ["O", 0.3152, 0.726, 0.3302], ["O", 0.4991, 0.006, 0.4696], ["Al", 0.6231, 0.9424, 0.4874], ["Al", 0.0124, 0.8293, 0.8076], ["O", 0.5811, 0.554, 0.7247], ["O", 0.9641, 0.438, 0.8266], ["O", 0.7775, 0.6262, 0.5384], ["O", 0.5749, 0.7046, 0.2661], ["Sc", 0.6632, 0.0522, 0.3001], ["Al", 0.1042, 0.4016, 0.3823], ["Al", 0.1319, 0.7356, 0.4877], ["O", 0.1652, 0.4613, 0.6321], ["O", 0.982, 0.3007, 0.4351], ["N", 0.3836, 0.1629, 0.5096], ["O", 0.8095, 0.486, 0.899], ["O", 0.5902, 0.3453, 0.3284], ["Sc", 0.6481, 0.9295, 0.7652], ["Al", 0.5089, 0.0657, 0.8634], ["O", 0.8199, 0.572, 0.3725], ["O", 0.2351, 0.6465, 0.5184], ["O", 0.4715, 0.019, 0.3015], ["Al", 0.1514, 0.1648, 0.3608], ["O", 0.4279, 0.7637, 0.6324], ["O", 0.5807, 0.8613, 0.3471], ["Sc", 0.7586, 0.5486, 0.7325], ["O", 0.9271, 0.3579, 0.7098], ["O", 0.7396, 0.7362, 0.4535], ["O", 0.4636, 0.3412, 0.2384], ["O", 0.514, 0.4702, 0.5889], ["O", 0.8022, 0.814, 0.3468], ["O", 0.2192, 0.7779, 0.4203], ["N", 0.8234, 0.0122, 0.2604], ["O", 0.0307, 0.4998, 0.3563], ["Sc", 0.6203, 0.2371, 0.4884], ["Al", 0.3046, 0.0762, 0.6697], ["O", 0.3394, 0.9329, 0.6917], ["Sc", 0.8119, 0.5883, 0.4556], ["O", 0.532, 0.38, 0.4429], ["O", 0.3831, 0.3808, 0.7955], ["Al", 0.1444, 0.9102, 0.3989], ["O", 0.8342, 0.1155, 0.7839], ["Sc", 0.4926, 0.3891, 0.6703], ["Al", 0.4431, 0.6728, 0.3175], ["Al", 0.4866, 0.0678, 0.7331], ["O", 0.0674, 0.1382, 0.7398], ["Al", 0.9365, 0.5801, 0.8479], ["O", 0.0314, 0.6139, 0.6027], ["N", 0.4153, 0.1879, 0.7274], ["Al", 0.9514, 0.2111, 0.2745], ["N", 0.8024, 0.6784, 0.2623], ["Al", 0.8221, 0.1432, 0.4239], ["O", 0.7692, 0.9408, 0.6899], ["O", 0.0571, 0.8727, 0.7369], ["Al", 0.4257, 0.4647, 0.4224], ["O", 0.0499, 0.011, 0.3994], ["Al", 0.1491, 0.679, 0.3551], ["Sc", 0.9782, 0.9676, 0.6884], ["O", 0.872, 0.6807, 0.6663], ["O", 0.7086, 0.1484, 0.3758], ["Sc", 0.5743, 0.5162, 0.2937], ["Sc", 0.8204, 0.5401, 0.6011], ["Al", 0.1027, 0.4824, 0.6997], ["Sc", 0.7793, 0.3705, 0.352], ["Sc", 0.7675, 0.2592, 0.8037], ["O", 0.4256, 0.2041, 0.6193], ["O", 0.9594, 0.9486, 0.8304], ["Sc", 0.0817, 0.7724, 0.6677], ["O", 0.5142, 0.0289, 0.5771], ["Al", 0.13, 0.4479, 0.8247], ["O", 0.7783, 0.1456, 0.6078], ["O", 0.0521, 0.2471, 0.3402], ["Al", 0.9842, 0.1071, 0.8069], ["Sc", 0.9184, 0.1565, 0.5554], ["Al", 0.1792, 0.306, 0.6284], ["O", 0.7794, 0.967, 0.4322], ["O", 0.779, 0.3697, 0.4421], ["O", 0.437, 0.5425, 0.4898], ["O", 0.2117, 0.8831, 0.5315], ["O", 0.2291, 0.2559, 0.5673], ["O", 0.2036, 0.4622, 0.7541], ["O", 0.2304, 0.1637, 0.2981], ["O", 0.6891, 0.403, 0.663], ["Sc", 0.6061, 0.9257, 0.62], ["Al", 0.2206, 0.3043, 0.7565], ["Al", 0.4777, 0.288, 0.7913], ["Al", 0.3475, 0.6332, 0.4696], ["O", 0.0075, 0.3685, 0.5418], ["O", 0.3565, 0.487, 0.2949], ["O", 0.1108, 0.2771, 0.8297], ["Al", 0.349, 0.7723, 0.6924], ["O", 0.2663, 0.5161, 0.4136], ["O", 0.6372, 0.7673, 0.8137], ["O", 0.6506, 0.8606, 0.5464], ["Al", 0.8899, 0.7176, 0.3297], ["H", 0.8215, 0.3163, 0.2442], ["H", 0.8216, 0.0212, 0.2182], ["H", 0.8385, 0.6599, 0.2264], ["H", 0.5157, 0.3438, 0.2058], ["H", 0.7518, 0.5235, 0.9108], ["H", 0.7111, 0.2883, 0.903], ["H", 0.7248, 0.7792, 0.8284], ["H", 0.3432, 0.1582, 0.8727]]}, "structure_after_r2scan": {"lattice_angstrom": [[10.97, 0.0, 0.0], [-5.485, 9.5, 0.0], [0.0, 0.0, 24.166]], "sites_fractional": [["W", 0.1033, 0.6522, 0.0648], ["S", 0.7707, 0.3194, 0.0008], ["S", 0.7706, 0.3195, 0.1296], ["W", 0.2692, 0.985, 0.0642], ["S", 0.9381, 0.6541, 0.9999], ["S", 0.9373, 0.6531, 0.1296], ["W", 0.1026, 0.1517, 0.0639], ["S", 0.7707, 0.8191, 0.9988], ["S", 0.7691, 0.8193, 0.1288], ["W", 0.27, 0.4867, 0.0639], ["S", 0.9368, 0.1528, 0.9986], ["S", 0.9353, 0.1509, 0.1283], ["W", 0.4364, 0.8188, 0.0642], ["S", 0.1028, 0.486, 0.999], ["S", 0.1036, 0.4855, 0.1294], ["W", 0.438, 0.3193, 0.0636], ["S", 0.1031, 0.9853, 0.9989], ["S", 0.1035, 0.9863, 0.1295], ["W", 0.6029, 0.653, 0.0637], ["S", 0.2701, 0.3192, 0.9991], ["S", 0.271, 0.3193, 0.1281], ["W", 0.7696, 0.9857, 0.0635], ["S", 0.4363, 0.6531, 0.9986], ["S", 0.4366, 0.6523, 0.1291], ["W", 0.6038, 0.1517, 0.0645], ["S", 0.2683, 0.8172, 0.9998], ["S", 0.2702, 0.8192, 0.1296], ["W", 0.7715, 0.487, 0.0643], ["S", 0.4372, 0.1513, 0.9992], ["S", 0.4367, 0.1518, 0.1288], ["W", 0.9373, 0.8198, 0.0645], ["S", 0.6048, 0.4864, 0.9988], ["S", 0.6049, 0.4877, 0.1281], ["W", 0.9373, 0.3189, 0.0645], ["S", 0.6027, 0.9854, 0.9992], ["S", 0.6036, 0.9851, 0.1294], ["Al", 0.9124, 0.905, 0.4552], ["Sc", 0.152, 0.0274, 0.5536], ["Al", 0.4085, 0.2963, 0.5606], ["O", 0.276, 0.2804, 0.409], ["Al", 0.9035, 0.3778, 0.4938], ["Sc", 0.4288, 0.9126, 0.3845], ["Sc", 0.4746, 0.5941, 0.7784], ["Sc", 0.261, 0.3218, 0.2479], ["N", 0.1434, 0.9762, 0.635], ["O", 0.9757, 0.0075, 0.5177], ["O", 0.4144, 0.9031, 0.8908], ["N", 0.815, 0.268, 0.2816], ["Al", 0.6582, 0.7852, 0.3975], ["Al", 0.2711, 0.7543, 0.8655], ["Sc", 0.6448, 0.2137, 0.6182], ["O", 0.5294, 0.6004, 0.3734], ["O", 0.1752, 0.6586, 0.7067], ["O", 0.6976, 0.1977, 0.8827], ["O", 0.9786, 0.5638, 0.4913], ["Sc", 0.4128, 0.1586, 0.313], ["O", 0.7415, 0.3436, 0.5487], ["Al", 0.7537, 0.8218, 0.2762], ["O", 0.4631, 0.7575, 0.7465], ["O", 0.8739, 0.6484, 0.7991], ["N", 0.5783, 0.0502, 0.7933], ["O", 0.0798, 0.2893, 0.2276], ["O", 0.6356, 0.0875, 0.6862], ["O", 0.6775, 0.3651, 0.7832], ["O", 0.2782, 0.5999, 0.8536], ["N", 0.1102, 0.7505, 0.8522], ["O", 0.0117, 0.8022, 0.4553], ["Al", 0.1299, 0.5305, 0.5758], ["Al", 0.3678, 0.1984, 0.4375], ["O", 0.0745, 0.788, 0.3397], ["N", 0.3291, 0.0524, 0.3903], ["Al", 0.3937, 0.9954, 0.5268], ["O", 0.0131, 0.1545, 0.6344], ["O", 0.505, 0.7859, 0.4476], ["O", 0.7626, 0.139, 0.495], ["Sc", 0.6174, 0.6509, 0.5349], ["Sc", 0.8624, 0.1553, 0.6866], ["O", 0.4439, 0.1776, 0.8531], ["O", 0.2959, 0.3259, 0.6849], ["O", 0.3143, 0.7224, 0.3305], ["O", 0.5019, 0.0045, 0.4691], ["Al", 0.6271, 0.9426, 0.4883], ["Al", 0.0251, 0.8263, 0.8081], ["O", 0.5919, 0.5518, 0.7244], ["O", 0.9772, 0.4355, 0.828], ["O", 0.7804, 0.6247, 0.5388], ["O", 0.573, 0.7035, 0.267], ["Sc", 0.6622, 0.051, 0.3022], ["Al", 0.0976, 0.3997, 0.3875], ["Al", 0.1326, 0.7264, 0.4892], ["O", 0.1712, 0.4567, 0.6347], ["O", 0.9785, 0.3042, 0.4407], ["N", 0.3841, 0.1576, 0.5107], ["O", 0.8166, 0.4854, 0.8974], ["O", 0.5873, 0.3423, 0.3284], ["Sc", 0.6608, 0.9238, 0.7675], ["Al", 0.5231, 0.0634, 0.8619], ["O", 0.8172, 0.5709, 0.3723], ["O", 0.2386, 0.642, 0.5193], ["O", 0.4711, 0.0177, 0.3037], ["Al", 0.1442, 0.1614, 0.362], ["O", 0.4329, 0.7578, 0.6343], ["O", 0.5803, 0.8598, 0.3485], ["Sc", 0.7703, 0.5468, 0.7312], ["O", 0.9342, 0.3524, 0.7134], ["O", 0.7395, 0.7336, 0.4544], ["O", 0.4608, 0.341, 0.2375], ["O", 0.5178, 0.466, 0.588], ["O", 0.8001, 0.8118, 0.3476], ["O", 0.2168, 0.7717, 0.421], ["N", 0.8237, 0.0121, 0.2618], ["O", 0.0282, 0.4972, 0.3573], ["Sc", 0.6152, 0.2363, 0.4841], ["Al", 0.316, 0.0756, 0.6695], ["O", 0.35, 0.9301, 0.6917], ["Sc", 0.8189, 0.5895, 0.4561], ["O", 0.5256, 0.3695, 0.4429], ["O", 0.395, 0.3773, 0.7956], ["Al", 0.1427, 0.9044, 0.4002], ["O", 0.8454, 0.1108, 0.7851], ["Sc", 0.5027, 0.3878, 0.6694], ["Al", 0.4418, 0.6691, 0.3186], ["Al", 0.4989, 0.067, 0.7318], ["O", 0.0785, 0.1344, 0.7407], ["Al", 0.9493, 0.578, 0.8477], ["O", 0.0445, 0.6143, 0.6048], ["N", 0.4286, 0.1876, 0.7262], ["Al", 0.9501, 0.2122, 0.2761], ["N", 0.8007, 0.6778, 0.2627], ["Al", 0.826, 0.1448, 0.4254], ["O", 0.7765, 0.9375, 0.6921], ["O", 0.0704, 0.871, 0.7375], ["Al", 0.4229, 0.4592, 0.4222], ["O", 0.0492, 0.0066, 0.4009], ["Al", 0.148, 0.6754, 0.3553], ["Sc", 0.9867, 0.9617, 0.6896], ["O", 0.8845, 0.6836, 0.666], ["O", 0.7109, 0.1488, 0.3775], ["Sc", 0.5742, 0.514, 0.2942], ["Sc", 0.8346, 0.5445, 0.5999], ["Al", 0.11, 0.4786, 0.702], ["Sc", 0.779, 0.3701, 0.3529], ["Sc", 0.7832, 0.2588, 0.8015], ["O", 0.4359, 0.2035, 0.6183], ["O", 0.9696, 0.9438, 0.8305], ["Sc", 0.0958, 0.7722, 0.6682], ["O", 0.5196, 0.0253, 0.5766], ["Al", 0.1424, 0.4438, 0.8258], ["O", 0.7852, 0.139, 0.6074], ["O", 0.0434, 0.2436, 0.3441], ["Al", 0.9958, 0.1036, 0.8078], ["Sc", 0.9274, 0.1532, 0.5556], ["Al", 0.1846, 0.3013, 0.6299], ["O", 0.7802, 0.9665, 0.4337], ["O", 0.7771, 0.3719, 0.4415], ["O", 0.4386, 0.5375, 0.4896], ["O", 0.2146, 0.8777, 0.5312], ["O", 0.2304, 0.2513, 0.5677], ["O", 0.214, 0.4576, 0.7548], ["O", 0.2258, 0.1611, 0.3], ["O", 0.7019, 0.4039, 0.6594], ["Sc", 0.6097, 0.9221, 0.6202], ["Al", 0.2318, 0.3001, 0.757], ["Al", 0.4915, 0.2866, 0.7901], ["Al", 0.3501, 0.6292, 0.4701], ["O", 0.0117, 0.3638, 0.546], ["O", 0.3583, 0.4826, 0.2964], ["O", 0.1229, 0.2733, 0.8305], ["Al", 0.3568, 0.7678, 0.6949], ["O", 0.2666, 0.5128, 0.4141], ["O", 0.6459, 0.7585, 0.8156], ["O", 0.654, 0.8582, 0.5466], ["Al", 0.8893, 0.7171, 0.33], ["H", 0.8175, 0.3152, 0.2448], ["H", 0.8247, 0.0233, 0.2196], ["H", 0.835, 0.6574, 0.2269], ["H", 0.5119, 0.3321, 0.207], ["H", 0.752, 0.5194, 0.9027], ["H", 0.7237, 0.2881, 0.9002], ["H", 0.7347, 0.7697, 0.8286], ["H", 0.3596, 0.1592, 0.8723]]}, "definitions": "The barrier for holes is the channel's valence edge less the insulator's, and that for electrons is the insulator's conduction edge less the channel's. By our own rule, the glass's valence edge passes over one filled level for every 20 anions, which in oxides usually puts it 0.2 to 0.7 eV under the highest, and with nitrogen can put it further. Its conduction edge passes over up to as many empty levels that are spread over fewer than ten atoms.", "run_times": ["r²SCAN and HSE06 on the channel in our DFT code, 2 runs (3 to 12 atoms): 22 to 28 s each on 16 vCPUs (AMD EPYC, Intel Xeon).", "melt, quench and vibrations of the glass with PET-MAD, 6 runs (119 atoms): 2,508 to 2,598 s each on 4 vCPUs (AMD EPYC).", "r²SCAN relaxation of the glass in our DFT code, 6 runs (119 atoms): 114 to 399 s each on 16 vCPUs (AMD EPYC).", "levels of the glass in our DFT code, once with HSE06 and twice with dielectric-dependent PBE0, 6 runs (119 atoms): 229 to 362 s each on 16 vCPUs (AMD EPYC).", "melt and quench of the film with PET-MAD, 16 runs (145 atoms): 1,000 to 2,717 s each on 4 vCPUs (AMD EPYC, Intel Xeon).", "relaxation of the sheet on the film with PET-MAD and D3, 16 runs (181 atoms): 473 to 828 s each on 4 vCPUs (AMD EPYC).", "r²SCAN+rVV10 relaxation of the stack in our DFT code, 16 runs (181 atoms): 80 to 136 s each on 16 vCPUs (AMD EPYC, Intel Xeon)."]}